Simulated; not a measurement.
{"formula": "Ti2Co2Pt", "space_group": "P4/mbm", "property": "electric field gradients and quadrupole couplings", "method": {"name": "r²SCAN", "program": "dft", "known_error": "These runs use the DFT code's usual PAW data, as the ground state did."}, "notes": ["The gradients are for atoms at rest. Vzz is the tensor's principal value of largest size. A coupling is the size of eQVzz/h, for the isotope's tabulated quadrupole moment Q (Stone, IAEA, INDC(NDS)-0833, 2021).", "Spin–orbit coupling is left out, which can move the gradients at and beside Pt. In our tests it moved some heavy elements' by next to nothing, and Bi's in Bi₂Se₃ by over half.", "We haven't compared a gradient at Pt with measurement, so the known error doesn't cover it.", "The gradients are those of the magnetic state, whose order, uneven filling of the orbitals or slight distortion can give a site a gradient or an asymmetry that the structure's symmetry forbids. Where it makes a site's atoms differ, the largest is given. An NQR line leaves out the hyperfine field of that order, which would split it.", "The remaining notes are on the crystal's structure and ground state.", "r²SCAN puts the magnetic metals Cr, Fe and Co too low in energy beside many of their compounds, so one that has been made can seem unstable, most of all where that element is among its competing phases.", "r²SCAN can give a metal moments that are too large, or that the real one lacks, and can choose the wrong order."], "caution": "Some of these results are doubtful; see the notes after them.", "values": {"sites": {"Ti": {"Vzz_1e21_V_per_m2": 2.3, "asymmetry": 0.07, "isotope": "49Ti", "quadrupole_coupling_size_MHz": 13.7, "highest_NQR_line_MHz": 2.94}, "Co": {"Vzz_1e21_V_per_m2": 2.13, "asymmetry": 0.01, "isotope": "59Co", "quadrupole_coupling_size_MHz": 21.6, "highest_NQR_line_MHz": 4.64}, "Pt": {"Vzz_1e21_V_per_m2": 20.4, "asymmetry": 0.0, "Vzz_axis": "along c (towards a neighbouring Pt)"}}}, "structure": {"cell": {"a": 6.752, "c": 2.948}, "sites": [["Ti", "4g", 0.1801, 0.6801, 0], ["Co", "4h", 0.3793, 0.8793, 0.5], ["Pt", "2b", 0, 0, 0.5]], "relaxed_in": "r²SCAN", "starting_structure": "a calculated one from the Alexandria database"}, "ground_state": {"method": "r²SCAN", "program": "dft", "energy_above_hull_meV_per_atom": 77, "magnetic_order": "antiferromagnetic"}, "notes_on_the_results": {"notes": ["By Löwdin's projections in the DFT code, Pt's d orbitals hold 8.95 electrons, and dxy + dx²−y² − (dxz + dyz)/2 − dz² is −0.03, with z along the axis of Vzz. These counts move charge from anions to cations, so they compare only between sites with like neighbours, and to about 0.03 electron. A positive imbalance makes Vzz more positive, but uneven p orbitals, which aren't counted, often outweigh it.", "The gradient at Pt is what is left of large parts that cancel.", "At Ti and Co, a coarser mesh of k-points may change the gradient by up to a quarter, or by 0.04 × 10²¹ V/m² where it is small."]}, "run_times": {"this_property": ["r²SCAN single point with electric field gradients (10 atoms, 2,736 k-points, spin-polarised): 49 s on 16 vCPUs (AMD EPYC).", "r²SCAN single point with electric field gradients on a coarser k-mesh as a check (10 atoms, 1,372 k-points, spin-polarised): 4.8 min on 4 vCPUs (Intel Xeon).", "r²SCAN single point (10 atoms, 648 k-points, spin-polarised): 49 s on 16 vCPUs (AMD EPYC).", "Together these used 45 vCPU-minutes."]}}